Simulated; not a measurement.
{"formula": "Sc5MgZr4", "space_group": "P4/mmm", "property": "orbital make-up of the electronic states", "method": {"name": "r²SCAN, with Löwdin's projections of the states", "program": "our DFT code", "known_error": "In our tests on 61 crystals, our DFT code and VASP agreed within 0.05 eV on a centre and 1 point on a share nine times in ten, but another choice of orbitals often changes a share by 10 to 60% of itself, and typically moves a centre by 0.1 eV, or by 0.3 for an early metal's d and 0.7 for a metal's p."}, "notes": ["Our DFT code projects the states on free atoms' orbitals, made orthogonal by Löwdin's method, and our own script averages over energy, so counts and shares are approximate.", "A shell's centre is the mean energy of the middle 80% of its filled states, over all its element's atoms, and its marks are the means around their 10% and 90% points. Its count includes its share of the bonds, so a formally empty shell has one too.", "Energies are from the Fermi level, and states are counted down to −17 eV. A shell may have gaps between its marks, so its centre is a mean and needn't be a level. Weight in a distant band can pull a mark far out, and the centre too.", "Densities of states are of both spins, and are converged to about 5%, except beside narrow peaks and in dips. Those at the Fermi level are averaged over about 0.1 eV, so beside a steep edge they take in its tail.", "The rest of the states lies in shells that aren't named, such as most elements' outer s, or in no orbital, as between the atoms. Most metals' empty p shells aren't projected on, so their neighbours' counts and shares take in part of that weight.", "The d shell of Sc is wide enough to take in part of the neighbours' states, so its weight in the filled states and at the Fermi level can be too high."], "caution": "The crystal's structure or ground state is in some doubt; see the notes after the results.", "structure": {"cell": {"a": 3.232, "c": 22.781}, "sites": [["Sc", "1a", 0, 0, 0], ["Sc", "2g", 0, 0, 0.1997], ["Sc", "2g", 0, 0, 0.3986], ["Mg", "1d", 0.5, 0.5, 0.5], ["Zr", "2h", 0.5, 0.5, 0.1007], ["Zr", "2h", 0.5, 0.5, 0.3036]], "relaxed_in": "r²SCAN", "starting_structure": "a calculated one from the Alexandria database"}, "values": {"filled_shells": {"Sc 3d": {"electrons_per_atom": 1.8, "centre_eV": -1.05, "lower_mark_eV": -2.3, "upper_mark_eV": -0.2}, "Zr 4d": {"electrons_per_atom": 3.3, "centre_eV": -1.11, "lower_mark_eV": -2.3, "upper_mark_eV": -0.3}}, "states_at_the_fermi_level_per_eV_per_atom": 1.06, "mean_states_per_eV_per_atom_in_ranges_from_the_fermi_level": {"−1.5 to 0 eV": 1.22, "−0.3 to 0 eV": 1.13, "0 to 0.3 eV": 1.08, "0 to 1.5 eV": 1.28}, "shares_at_the_fermi_level_percent": {"Zr 4d": 39, "Sc 3d": 37, "the rest": 24}, "states_at_the_fermi_level_per_eV_per_atom_of_its_element": {"Sc 3d": 0.79, "Zr 4d": 1.04}}, "ground_state": {"method": "r²SCAN", "program": "our DFT code", "energy_above_hull_meV_per_atom": 41, "magnetic_order": "antiferromagnetic", "kind_of_order_is_decided_in_this_method": false}, "notes_on_the_results": {"notes": ["Within 1.5 eV of the Fermi level the density of states, per eV and atom and averaged over about 0.1 eV, is highest (1.61) at +0.85 eV. Within 1.5 eV of the Fermi level it is lowest (0.88) at the lower end of that range.", "The remaining notes are on the crystal's structure and ground state.", "The magnetic order is undecided, since the lowest states are too close to rank with confidence. DFT often gives a metal weak moments that the real one lacks, so this one's may not be real."]}, "run_times": {"this_property": ["Our DFT code, r²SCAN single point with density of states (20 atoms, 363 k-points, 1,200-point k-mesh for the density of states, spin-polarised): 1.9 min on 16 vCPUs (AMD EPYC)."]}}